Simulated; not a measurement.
{"formula": "CdSiSb2", "space_group": "I-42d", "property": "point defect", "of": {"defect": "Cd vacancy"}, "method": {"name": "r²SCAN+rVV10 supercell at one k-point, searched from several starting structures in PBEsol, corrected for its size, and set against HSE06's band edges", "program": "VASP 6.6.1, with our DFT code for the band edges and the permittivity, and pydefect 0.10.1 for the correction"}, "notes": ["Charges from +2 to −2 were calculated, in a supercell of 48 atoms whose images lie 11.6 Å apart. There, at one mean-value k-point, away from Γ, VASP relaxed twelve defect structures with PBEsol, and then, with r²SCAN+rVV10, the best at each charge that the defect held. A relaxation stops, often at its first step in the second functional, once it is predicted to gain under 4 meV more in the first or 8 meV in the second, and that gain is counted. One that runs out of steps may have up to 50 meV left. The size correction (after Kumagai and Oba) uses a static permittivity of 16.0.", "At a charge of 0 or above, the vacancy's holes can bond the anions around it in many ways. So further starting structures brought those anions together, or moved one towards the empty site. The most promising new structures, if any, were also relaxed in r²SCAN+rVV10, and count where it finds them clearly lower. A still lower one isn't ruled out.", "The remaining notes are on the crystal's structure and ground state.", "Without spin–orbit coupling, a narrow gap in r²SCAN+rVV10 of a compound of Sb, Te, Hg or Tl can be too wide as well as too narrow.", "With spin–orbit coupling a gap in r²SCAN+rVV10 is usually too narrow, so it needn't be nearer the real one than the gap without."], "caution": "Some of these results are doubtful; see the notes after them.", "structure": {"cell": {"a": 6.318, "c": 11.984}, "sites": [["Cd", "4a", 0, 0, 0], ["Si", "4b", 0, 0, 0.5], ["Sb", "8d", 0.2788, 0.25, 0.125]], "relaxed_in": "r²SCAN+rVV10", "starting_structure": "a calculated one from the Alexandria database"}, "values": {"host_band_gap_eV": 0.94, "stable_charges": [0, -1, -2], "transition_levels": [{"charges": "0/-1", "above_valence_band_eV": 0.01, "below_conduction_band_eV": 0.93, "kind": "shallow acceptor"}, {"charges": "-1/-2", "above_valence_band_eV": 0.05, "below_conduction_band_eV": 0.89, "kind": "shallow acceptor"}], "formation_energy_with_fermi_level_at_valence_band_top_eV": {"0": 1.56, "-1": 1.58, "-2": 1.63}, "formation_energy_with_fermi_level_in_mid_gap_eV": 0.69, "growth_for_these_energies": {"favours_the_defect": "most", "chemical_potentials_from_elements_at_0_K_eV": {"Cd": -0.16}, "in_equilibrium_with": ["the phases into which the crystal would decompose, in its place", "elemental Sb", "solid CdSb from the Materials Project"]}}, "ground_state": {"method": "r²SCAN+rVV10", "program": "our DFT code", "energy_above_hull_meV_per_atom": 79, "magnetic_order": "none"}, "notes_on_the_results": {"notes": ["Aligned by the mean electrostatic potential, HSE06's valence-band top lies 0.16 eV below r²SCAN+rVV10's, and its conduction-band bottom 0.14 eV above r²SCAN+rVV10's, whose gap is 0.64 eV with the supercell's settings. These values leave out spin–orbit coupling, which narrows the ground state's gap by 0.14 eV. Unless it is said below, a deep level stays put while those edges move, so its depth changes by that edge's shift.", "The level (0/−1) is shallow: no deeper state of its hole was found by a search that began in PBEsol, and a hydrogen-like model with a calculated band mass of 0.24 free-electron masses binds it by roughly 0.013 eV. The level (−1/−2) is shallow: no deeper state of its hole was found by a search that began in PBEsol, and a hydrogen-like model with a calculated band mass of 0.24 free-electron masses binds it by roughly 0.052 eV.", "At a charge of −2, its 4 nearest Sb (at first 2.80 Å away) move about 0.35 Å inwards.", "These energies put the crystal 79 meV per atom above its competing phases of other formulas, so it is taken as level with them, which narrows the chemical potentials' range or fixes them.", "With the Fermi level at the valence-band top, the formation energy is 2.86 eV at a charge of +2. By these runs that charge is never stable, and in a larger cell the defect may not keep it.", "With the Fermi level less than 0.12 eV below the conduction-band bottom its energy is below zero, so it would form until it had pushed the Fermi level back. No growth is in equilibrium with so unstable a crystal. Its own atoms' chemical potentials are on average 0.08 eV higher than those that are used, and one element's may be many times that, which would shift the formation energies, but not the levels."], "on_the_method": {"known_error": "This sort of defect wasn't checked systematically, but donors' levels deeper than 0.1 eV were 0.4 eV from measured ones on average, and anion vacancies' 0.6 eV; formation energies were 0.5 eV off for Schottky and Frenkel pairs, nearly all in halides, and a like calculation of neutral oxygen vacancies was 0.8 eV off."}}, "run_times": {"this_property": ["Our DFT code, r²SCAN single point, 2 runs (8 atoms): 6 s (36 k-points) and 9 s (200 k-points) on 4 vCPUs (AMD EPYC).", "Our DFT code, r²SCAN single point with band energies, 2 runs (8 atoms, 5×5×5 k-mesh): 9 s (bands at 3 k-points) and 19 s (bands at 61 k-points) on 4 vCPUs (AMD EPYC).", "Our DFT code, HSE06 single point with band energies (8 atoms, 75 k-points, bands at 2 k-points): 62 s on 16 vCPUs (AMD EPYC).", "Our DFT code, r²SCAN single point with band energies (8 atoms, 75 k-points, bands at 4 k-points): 15 s on 4 vCPUs (Intel Xeon).", "Our DFT code, r²SCAN DFPT Γ-point phonons, permittivity and Born charges with their ground state (8 atoms, 200 k-points, further k-points of its own for the field's response): 1.9 min on 16 vCPUs (Intel Xeon).", "pydefect, finite-size charge corrections, 7 runs: 2 to 3 s each on 4 vCPUs (AMD EPYC), summing to 16 s.", "Its runs, timed or not, include those on the perfect crystal, and any on an element, but not those behind its hull of competing phases."]}}